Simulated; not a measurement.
{"formula": "CdGeAs2", "space_group": "I-42d", "property": "band gap under pressure", "method": {"name": "r²SCAN+rVV10, from cells of slightly less and more volume with the shape and atoms relaxed, at 0 K", "program": "dft", "known_error": "In our tests of r²SCAN on nine mostly stiff crystals without moments, the gap's dE/d ln V was on average 1.0 eV from the measured one and its dE/dP 7 meV per GPa, though a soft crystal's error per GPa can be many times that."}, "caution": "The crystal's structure or ground state is in some doubt; see the notes after the results.", "values": {"gap_slope_with_pressure_meV_per_GPa": 87.2, "gap_slope_with_log_volume_eV": -5.58, "least_direct_gap_slope_with_log_volume_eV": -5.58, "hydrostatic_bulk_modulus_GPa": 64.0}, "measured": ["The measured bulk modulus is 69.9 GPa (quoted by Toher et al., arXiv:1611.05714, 2016).", "Crystals usually soften as they warm, so a modulus that is measured at room temperature tends to lie below the true one at 0 K.", "Measured: bulk modulus 69.9 GPa (from the measured elastic constants of Hailing et al. 1982).", "Measured: bulk modulus 70 GPa.", "Measured: pressure slope of the gap 93 meV/GPa (chalcopyrite, 300 K, absorption)."], "structure": {"cell": {"a": 5.956, "c": 11.243}, "sites": [["Cd", "4a", 0, 0, 0], ["Ge", "4b", 0, 0, 0.5], ["As", "8d", 0.2784, 0.25, 0.125]], "relaxed_in": "r²SCAN+rVV10", "starting_structure": "a calculated one from the Materials Project"}, "ground_state": {"method": "r²SCAN+rVV10", "program": "dft", "energy_above_hull_meV_per_atom": 0, "band_gap_eV": 0.16, "magnetic_order": "none"}, "notes_on_the_results": {"notes": ["With 1% less and more volume (steps of 0.01 in ln V), and the shape and atoms relaxed, the pressure changes by +0.66 and −0.62 GPa, which is a bulk modulus of 64.0 GPa. Each 1% of volume changes a by 0.30% and c by 0.39%.", "The r²SCAN+rVV10 gap changes by +56 meV when squeezed and by −55 meV when stretched, so dE/d ln V is −5.58 eV and dE/dP is 87.2 meV per GPa.", "The gap stays direct, so the least direct gap has nearly the same slope.", "The remaining notes are on the crystal's structure and ground state.", "In r²SCAN+rVV10, a gap as narrow as this crystal's is often half the real one, or less."]}, "run_times": {"this_property": ["r²SCAN+rVV10 relaxation in a fixed cell, 7 runs (8 atoms, 200 k-points): from 10 s (1 step) to 27 s (3 steps) on 16 vCPUs, summing to 2.0 min.", "r²SCAN+rVV10 single point with band energies, 3 runs (8 atoms, 147 k-points, bands at 70 k-points): 21 to 51 s each on 4 vCPUs (AMD EPYC), summing to 94 s.", "Together these used 39 vCPU-minutes."]}}